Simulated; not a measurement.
{"formula": "BaTeS3", "space_group": "Pnma", "property": "spin–orbit splittings at the band edges", "method": {"name": "r²SCAN with spin–orbit coupling", "program": "dft", "known_error": "In our tests on 11 semiconductors with no atom heavier than tellurium, r²SCAN's split-off energies were typically 5% under the measured ones (in Carrier and Wei, arXiv:cond-mat/0403409), while its gaps are usually too narrow, and its spin splittings have had only one test against measurement (Sakano et al., arXiv:1205.3005)."}, "notes": ["The bands, and so the gap, were made self-consistent with spin–orbit coupling, with no atom moved.", "The crystal has an inversion, which with time reversal keeps every level twofold, so no band's spins are split.", "Coordinates of k are in the reciprocal axes of the conventional cell.", "The remaining notes are on the crystal's structure and ground state.", "The gap in r²SCAN+rVV10 is typically 20 to 30% too narrow, by our tests."], "structure": {"cell": {"a": 7.435, "b": 6.912, "c": 10.981}, "sites": [["Ba", "4c", 0.245, 0.25, 0.0869], ["Te", "4c", 0.4767, 0.25, 0.7552], ["S", "4c", 0.1309, 0.25, 0.5556], ["S", "8d", 0.1232, 0.514, 0.8416]], "relaxed_in": "r²SCAN+rVV10", "starting_structure": "a calculated one from the Materials Project"}, "values": {"r²SCAN_gap_without_the_coupling_eV": 2.14, "r²SCAN_gap_with_the_coupling_eV": 2.11, "valence_top_at": "near k = (0, 0.42, 0)", "conduction_bottom_at": "near k = (0, 0, 0.33)", "valence_spin_splitting_meV": 0, "valence_spin_splitting_coefficient_α_eV_Å": 0, "conduction_spin_splitting_meV": 0, "conduction_spin_splitting_coefficient_α_eV_Å": 0}, "ground_state": {"method": "r²SCAN+rVV10", "program": "dft", "energy_above_hull_meV_per_atom": 0, "magnetic_order": "none"}, "notes_on_the_results": {"notes": ["Without the coupling, neither edge is a threefold level that lies clear of the other bands, so no split-off energy is given."]}, "run_times": {"this_property": ["r²SCAN single point, 2 runs (20 atoms): 11 s (24 k-points) and 19 s (72 k-points) on 4 vCPUs (AMD EPYC).", "r²SCAN single point with band energies, 2 runs (20 atoms, 24 k-points): 7 s (bands at 16 k-points) and 10 s (bands at 44 k-points) on 16 vCPUs (AMD EPYC).", "r²SCAN single point with band energies (20 atoms, 24 k-points, bands at 14 k-points): 16 s on 4 vCPUs (AMD EPYC).", "r²SCAN+SOC single point with band energies (20 atoms, 24 k-points, with a search for the band edges over many further k-points): 25 s on 16 vCPUs (AMD EPYC).", "Together these used 14 vCPU-minutes."]}}